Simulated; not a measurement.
{"formula": "Sc6SnSb5", "space_group": "C2/m", "property": "orbital make-up of the electronic states", "method": {"name": "r²SCAN+rVV10, with Löwdin's projections of the states", "program": "our DFT code", "known_error": "In our tests on 61 crystals, our DFT code and VASP agreed within 0.05 eV on a centre and 1 point on a share nine times in ten, but another choice of orbitals often changes a share by 10 to 60% of itself, and typically moves a centre by 0.1 eV, or by 0.3 for an early metal's d and 0.7 for a metal's p."}, "notes": ["Our DFT code projects the states on free atoms' orbitals, made orthogonal by Löwdin's method, and our own script averages over energy, so counts and shares are approximate.", "A shell's centre is the mean energy of the middle 80% of its filled states, over all its element's atoms, and its marks are the means around their 10% and 90% points. Its count includes its share of the bonds, so a formally empty shell has one too.", "Energies are from the Fermi level, and states are counted down to −17 eV. A shell may have gaps between its marks, so its centre is a mean and needn't be a level. Weight in a distant band can pull a mark far out, and the centre too.", "Densities of states are of both spins, and are converged to about 5%, except beside narrow peaks and in dips. Those at the Fermi level are averaged over about 0.1 eV, so beside a steep edge they take in its tail.", "The rest of the states lies in shells that aren't named, such as most elements' outer s, or in no orbital, as between the atoms. Most metals' empty p shells aren't projected on, so their neighbours' counts and shares take in part of that weight.", "The d shell of Sc is wide enough to take in part of the neighbours' states, so its weight in the filled states and at the Fermi level can be too high.", "These states are calculated without spin–orbit coupling, which would split Sb 5p and Sn 5p."], "values": {"filled_shells": {"Sc 3d": {"electrons_per_atom": 1.8, "centre_eV": -1.74, "lower_mark_eV": null, "upper_mark_eV": -0.4}, "Sn 5s": {"electrons_per_atom": 1.5, "centre_eV": -6.96, "lower_mark_eV": -7.1, "upper_mark_eV": -5.0}, "Sn 5p": {"electrons_per_atom": 3.3, "centre_eV": -1.34, "lower_mark_eV": -3.5, "upper_mark_eV": -0.3}, "Sb 5s": {"electrons_per_atom": 1.6, "centre_eV": -9.07, "lower_mark_eV": -9.8, "upper_mark_eV": -7.7}, "Sb 5p": {"electrons_per_atom": 4.0, "centre_eV": -2.22, "lower_mark_eV": -3.7, "upper_mark_eV": -0.9}}, "states_at_the_fermi_level_per_eV_per_atom": 0.22, "mean_states_per_eV_per_atom_in_ranges_from_the_fermi_level": {"−1.5 to 0 eV": 0.78, "−0.3 to 0 eV": 0.4, "0 to 0.3 eV": 0.18, "0 to 1.5 eV": 0.29}, "shares_at_the_fermi_level_percent": {"Sc 3d": 47, "Sb 5p": 31, "Sn 5p": 19, "the rest": 2}, "states_at_the_fermi_level_per_eV_per_atom_of_its_element": {"Sc 3d": 0.21, "Sn 5s": 0.002, "Sn 5p": 0.49, "Sb 5s": 0.002, "Sb 5p": 0.16}}, "structure": {"cell": {"a": 7.172, "b": 12.438, "c": 7.183, "beta": 109.45}, "sites": [["Sc", "4i", 0.25, 0, 0.75], ["Sc", "8j", 0.25, 0.3333, 0.7502], ["Sn", "2a", 0, 0, 0], ["Sb", "2d", 0, 0.5, 0.5], ["Sb", "4g", 0, 0.3334, 0], ["Sb", "4h", 0, 0.1668, 0.5]], "relaxed_in": "r²SCAN+rVV10", "starting_structure": "a calculated one from the Alexandria database"}, "ground_state": {"method": "r²SCAN+rVV10", "program": "our DFT code", "energy_above_hull_meV_per_atom": 47, "magnetic_order": "none"}, "notes_on_the_results": {"notes": ["Part of Sc 3d lies far down, among the s bands, which pull its lower mark down to −5.7 eV, so that isn't given as a value.", "Within 1.5 eV of the Fermi level the density of states, per eV and atom and averaged over about 0.1 eV, is highest (1.48) at −1.45 eV. It stays above half of that from −1.88 to −0.93 eV, which reaches beyond those 1.5 eV. Within 1.5 eV of the Fermi level it is lowest (0.16) at +0.35 eV."]}, "run_times": {"this_property": ["Our DFT code, r²SCAN+rVV10 single point with density of states (12 atoms, 6×6×6 k-mesh, 1,210-point k-mesh for the density of states): 48 s on 16 vCPUs (AMD EPYC)."]}}